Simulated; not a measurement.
{"formula": "Rb3VO(CO3)(O2)2", "space_group": "Cm", "property": "Seebeck coefficient against doping and temperature", "of": {"carriers": "electrons"}, "method": {"name": "Boltzmann equation at a constant relaxation time, on r²SCAN's bands with spin–orbit coupling", "program": "The DFT code and BoltzTraP2 26.3.1", "known_error": "In our only tests with gaps over 1 eV in r²SCAN, on three oxides and TiCoSb, whose gaps reach 2.2 eV, it fell short of all 14 measured coefficients, typically by a third."}, "notes": ["BoltzTraP2 interpolated the bands from 55 k-points that symmetry leaves distinct, and misses further points near the edges by about 1 meV.", "Each mass is that of one parabolic band with as many electrons and the same conductivity or Seebeck coefficient.", "The values without an axis are for grains of all orientations side by side. In so low a symmetry the axes are the conductivity's principal ones, which are found anew at each doping and temperature.", "While one sign of carrier conducts, the coefficient depends on how the relaxation time changes with energy, and not on its length. The second set of values has scattering in proportion to the density of states, which in doped crystals missed measurements by more, nearly always falling short, and sometimes had the wrong sign.", "The highest power factor is sought among the dopings of 10¹⁷ to 10²¹ per cm³ that give the coefficient the carriers' own sign, and leave the Fermi level within 0.5 eV of the gap.", "Doping only moves the Fermi level in the static crystal's bands, which is crude at 10²¹ per cm³. Phonon drag and polarons are left out, and whether the crystal can be so doped or so heated isn't calculated.", "The remaining notes are on the crystal's structure and ground state.", "In a chromate or an alkali metal's vanadate, the gap in r²SCAN can be too wide, as four were by 15 to 23% in our tests."], "caution": "Some of these results are doubtful; see the notes after them.", "values": {"net_doping_per_cm3": [1e+18, 1e+19, 1e+20, 1e+21], "seebeck_coefficient_microvolt_per_K": {"300 K": [-727, -529, -331, -137], "600 K": [-765, -567, -368, -164], "900 K": [-778, -580, -381, -176]}, "seebeck_coefficient_with_scattering_by_density_of_states_microvolt_per_K": {"300 K": [-667, -469, -272, -83], "600 K": [-733, -534, -336, -134], "900 K": [-757, -558, -360, -155]}, "seebeck_coefficient_by_axis_microvolt_per_K": {"best conducting": {"300 K": [-728, -530, -332, -139], "600 K": [-767, -568, -370, -166], "900 K": [-778, -580, -381, -175]}, "second": {"300 K": [-726, -528, -330, -134], "600 K": [-764, -565, -366, -162], "900 K": [-779, -580, -381, -177]}, "third": {"300 K": [-726, -528, -330, -137], "600 K": [-766, -567, -368, -164], "900 K": [-778, -580, -381, -176]}}, "conductivity_over_relaxation_time_1e18_per_ohm_m_s": {"300 K": [0.0021, 0.021, 0.2, 1.6], "600 K": [0.001, 0.01, 0.1, 0.87], "900 K": [0.00066, 0.0066, 0.065, 0.57]}, "conductivity_over_relaxation_time_by_axis_1e18_per_ohm_m_s": {"best conducting": {"300 K": [0.0024, 0.024, 0.24, 1.9], "600 K": [0.0012, 0.012, 0.12, 1.0], "900 K": [0.00078, 0.0078, 0.077, 0.68]}, "second": {"300 K": [0.0024, 0.024, 0.23, 1.9], "600 K": [0.0011, 0.011, 0.11, 0.96], "900 K": [0.00073, 0.0073, 0.072, 0.63]}, "third": {"300 K": [0.0015, 0.015, 0.15, 1.2], "600 K": [0.00074, 0.0073, 0.072, 0.62], "900 K": [0.00047, 0.0047, 0.047, 0.41]}}, "fermi_level_above_the_conduction_band_bottom_eV": {"300 K": [-0.17, -0.11, -0.05, 0.02], "600 K": [-0.39, -0.27, -0.15, -0.03], "900 K": [-0.63, -0.45, -0.27, -0.08]}, "conductivity_mass_in_electron_masses": {"300 K": [13, 14, 14, 17], "600 K": [27, 27, 28, 32], "900 K": [43, 43, 43, 49]}, "seebeck_mass_in_electron_masses": {"300 K": [6.1, 6.1, 6.1, 5.4], "600 K": [4.1, 4.1, 4.0, 3.5], "900 K": [3.0, 3.0, 3.0, 2.6]}, "highest_power_factor_over_relaxation_time_1e10_W_per_m_K2_s": {"300 K": 3.5, "600 K": 2.5, "900 K": 1.8}, "doping_at_that_power_factor_per_cm3": {"300 K": 5e+20, "600 K": 6e+20, "900 K": 7e+20}, "seebeck_coefficient_at_that_power_factor_microvolt_per_K": {"300 K": -191, "600 K": -206, "900 K": -204}, "gap_of_these_bands_eV": 2.67}, "structure": {"cell": {"a": 9.122, "b": 9.632, "c": 5.845, "beta": 122.93}, "sites": [["Rb", "2a", 0, 0, 0], ["Rb", "4b", 0.0328, 0.282, 0.5473], ["V", "2a", 0.4025, 0, 0.9114], ["C", "2a", 0.7346, 0, 0.252], ["O", "2a", 0.2982, 0, 0.581], ["O", "2a", 0.6387, 0, 0.3513], ["O", "2a", 0.6465, 0, 0.9827], ["O", "2a", 0.8986, 0, 0.3937], ["O", "4b", 0.2925, 0.1334, -0.0013], ["O", "4b", 0.4251, 0.199, 0.9722]], "relaxed_in": "r²SCAN", "starting_structure": "a calculated one from the Open Quantum Materials Database"}, "ground_state": {"method": "r²SCAN", "program": "dft", "energy_above_hull_meV_per_atom": 51, "magnetic_order": "none"}, "notes_on_the_results": {"notes": ["The electrons are so heavy that they may hop rather than move in bands, which the calculation assumes.", "The bands have a gap of 2.67 eV, against a gap of 2.67 eV without spin–orbit coupling.", "Within 0.3 eV of their bottom, the conduction bands have minima at the zone-boundary point k = (1, 0, −0.5) (one valley). Here k is in the reciprocal axes of the conventional cell. Valleys with a barrier of under 15 meV between them count as one."]}, "run_times": {"this_property": ["r²SCAN+SOC single point with band energies, 2 runs (13 atoms, 45 k-points): 20 s (bands at 40 k-points) and 21 s (bands at 55 k-points) on 16 vCPUs (AMD EPYC).", "BoltzTraP2, band interpolation and Boltzmann transport (13 atoms, 10 bands, 55 irreducible k-points): 4 s on 4 vCPUs (Intel Xeon).", "BoltzTraP2, band interpolation and search for valleys (13 atoms, 10 bands, 55 irreducible k-points): 2 s on 4 vCPUs (Intel Xeon).", "Together these used 11 vCPU-minutes."]}}